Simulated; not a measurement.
{"material": "amorphous Ga₀.₉Y₀.₁O₁.₅ on 4H-SiC", "family": "amorphous insulators on GaN and silicon carbide", "design": {"channel": "4H-SiC", "host": "Ga", "guest": "Y", "share": 0.1, "nitrogen": 0}, "what": "one periodic stack of amorphous Ga₀.₉Y₀.₁O₁.₅ and 4H-SiC(0001), with two interfaces", "formula": "Ga40Y4C120H24O78Si120", "method": "Quenched from the melt with the learned potential PET-MAD, and partly relaxed in r²SCAN with the channel's inner planes held. The barriers use this stack's line-up, HSE06 edges for the channel, and dielectric-dependent PBE0 edges for the vibrating glass. The channel is two mirrored halves, whose backs are capped with hydrogen and face each other across a gap.", "check_against_measurements": {"summary": "Barriers for holes were compared with 18 photoemission values from three groups, mostly of simple oxides on GaN. A change of insulator within one group's values was 0.63 eV off, against 1.03 eV for predicting no change, but among the metal oxides alone it was hardly better than predicting no change. Barriers for electrons failed the same check (1.6 eV off, no better than no change), and oxynitrides, the interface's own dipole and the other properties are unchecked.", "properties": {"barrier for holes": {"bar": "missed, with an error in a change of 0.63 eV, where 0.5 was allowed and predicting no change gives 1.03", "least_change_taken_as_resolved": "0.65 eV"}}, "failed": {"barrier for electrons": "an error in a change of 1.63 eV, against a bar of 0.50 and 1.60 for predicting no change"}}, "caveats": ["The hybrid's gaps of these glasses can miss those of real films by about 2 eV either way. Silica's is 9.9 eV against a measured 8.9 (Afanas'ev and Stesmans, 2000), and MgO's barriers on GaN are 2.3 eV for holes and 0.1 for electrons, against a measured 1.2 and 2.8 (Supardan and colleagues, 2019)."], "caution": "Some of these results are doubtful; see the notes after them.", "quench_ps": 14.1, "barriers_ev": {"electrons": -0.548, "holes": 2.28}, "r2scan_gap_at_one_k_point_ev": 2.05, "largest_force_left_ev_angstrom": 0.053, "structure_from_learned_potential": {"lattice_angstrom": [[9.228, 5.328, 0.0], [-9.228, 5.328, 0.0], [0.0, 0.0, 44.851]], "sites_fractional": [["Si", 0.9975, 0.4999, 0.6103], ["Si", 0.1631, 0.8353, 0.6105], ["Si", 0.9947, 0.9993, 0.6118], ["Si", 0.1641, 0.3369, 0.6112], ["Si", 0.3302, 0.6678, 0.6102], ["Si", 0.3331, 0.1711, 0.6119], ["Si", 0.4965, 0.5003, 0.6094], ["Si", 0.6634, 0.8328, 0.6108], ["Si", 0.4973, 0.001, 0.6111], ["Si", 0.6622, 0.3351, 0.6118], ["Si", 0.8294, 0.6684, 0.6111], ["Si", 0.8328, 0.1693, 0.6113], ["C", 0.1642, 0.6683, 0.5969], ["C", 0.3303, 0.0021, 0.5973], ["C", 0.1625, 0.1674, 0.5984], ["C", 0.3302, 0.501, 0.5965], ["C", 0.4979, 0.833, 0.5968], ["C", 0.4976, 0.3347, 0.5962], ["C", 0.6641, 0.6674, 0.5965], ["C", 0.8299, 0.0005, 0.5975], ["C", 0.6659, 0.1689, 0.5977], ["C", 0.8314, 0.5019, 0.5976], ["C", 0.9966, 0.8349, 0.597], ["C", 0.998, 0.3344, 0.5966], ["Si", 0.1664, 0.6671, 0.5548], ["Si", 0.3329, 0.0006, 0.5552], ["Si", 0.1659, 0.1666, 0.5556], ["Si", 0.3326, 0.4999, 0.5546], ["Si", 0.4997, 0.8332, 0.5549], ["Si", 0.4996, 0.3333, 0.5548], ["Si", 0.6663, 0.6667, 0.5547], ["Si", 0.8328, 0.0001, 0.5551], ["Si", 0.6666, 0.1672, 0.5554], ["Si", 0.8328, 0.5002, 0.5552], ["Si", 0.9995, 0.8338, 0.555], ["Si", 0.9995, 0.3333, 0.5547], ["C", 0.1667, 0.5, 0.541], ["C", 0.3333, 0.8333, 0.541], ["C", 0.1667, 1.0, 0.541], ["C", 0.3333, 0.3333, 0.541], ["C", 0.5, 0.6667, 0.541], ["C", 0.5, 0.1667, 0.541], ["C", 0.6667, 0.5, 0.541], ["C", 0.8333, 0.8333, 0.541], ["C", 0.6667, 1.0, 0.541], ["C", 0.8333, 0.3333, 0.541], ["C", 0.0, 0.6667, 0.541], ["C", 0.0, 0.1667, 0.541], ["Si", 0.1667, 0.5, 0.4987], ["Si", 0.3333, 0.8333, 0.4987], ["Si", 0.1667, 1.0, 0.4987], ["Si", 0.3333, 0.3333, 0.4987], ["Si", 0.5, 0.6667, 0.4987], ["Si", 0.5, 0.1667, 0.4987], ["Si", 0.6667, 0.5, 0.4987], ["Si", 0.8333, 0.8333, 0.4987], ["Si", 0.6667, 1.0, 0.4987], ["Si", 0.8333, 0.3333, 0.4987], ["Si", 0.0, 0.6667, 0.4987], ["Si", 0.0, 0.1667, 0.4987], ["C", 0.1667, 0.6667, 0.4847], ["C", 0.3333, 0.0, 0.4847], ["C", 0.1667, 0.1667, 0.4847], ["C", 0.3333, 0.5, 0.4847], ["C", 0.5, 0.8333, 0.4847], ["C", 0.5, 0.3333, 0.4847], ["C", 0.6667, 0.6667, 0.4847], ["C", 0.8333, 0.0, 0.4847], ["C", 0.6667, 0.1667, 0.4847], ["C", 0.8333, 0.5, 0.4847], ["C", 0.0, 0.8333, 0.4847], ["C", 0.0, 0.3333, 0.4847], ["Si", 0.1667, 0.6667, 0.4426], ["Si", 0.3333, 0.0, 0.4426], ["Si", 0.1667, 0.1667, 0.4426], ["Si", 0.3333, 0.5, 0.4426], ["Si", 0.5, 0.8333, 0.4426], ["Si", 0.5, 0.3333, 0.4426], ["Si", 0.6667, 0.6667, 0.4426], ["Si", 0.8333, 0.0, 0.4426], ["Si", 0.6667, 0.1667, 0.4426], ["Si", 0.8333, 0.5, 0.4426], ["Si", 0.0, 0.8333, 0.4426], ["Si", 0.0, 0.3333, 0.4426], ["C", 1.0, 0.5, 0.4287], ["C", 0.1667, 0.8333, 0.4287], ["C", 0.0, 0.0, 0.4287], ["C", 0.1667, 0.3333, 0.4287], ["C", 0.3333, 0.6667, 0.4287], ["C", 0.3333, 0.1667, 0.4287], ["C", 0.5, 0.5, 0.4287], ["C", 0.6667, 0.8333, 0.4287], ["C", 0.5, 1.0, 0.4287], ["C", 0.6667, 0.3333, 0.4287], ["C", 0.8333, 0.6667, 0.4287], ["C", 0.8333, 0.1667, 0.4287], ["Si", 1.0, 0.5, 0.3865], ["Si", 0.1667, 0.8333, 0.3865], ["Si", 0.0, 0.0, 0.3865], ["Si", 0.1667, 0.3333, 0.3865], ["Si", 0.3333, 0.6667, 0.3865], ["Si", 0.3333, 0.1667, 0.3865], ["Si", 0.5, 0.5, 0.3865], ["Si", 0.6667, 0.8333, 0.3865], ["Si", 0.5, 1.0, 0.3865], ["Si", 0.6667, 0.3333, 0.3865], ["Si", 0.8333, 0.6667, 0.3865], ["Si", 0.8333, 0.1667, 0.3865], ["C", 0.1667, 0.6667, 0.3724], ["C", 0.3333, 0.0, 0.3724], ["C", 0.1667, 0.1667, 0.3724], ["C", 0.3333, 0.5, 0.3724], ["C", 0.5, 0.8333, 0.3724], ["C", 0.5, 0.3333, 0.3724], ["C", 0.6667, 0.6667, 0.3724], ["C", 0.8333, 0.0, 0.3724], ["C", 0.6667, 0.1667, 0.3724], ["C", 0.8333, 0.5, 0.3724], ["C", 0.0, 0.8333, 0.3724], ["C", 0.0, 0.3333, 0.3724], ["H", 0.1667, 0.6667, 0.3485], ["H", 0.3333, 0.0, 0.3485], ["H", 0.1667, 0.1667, 0.3485], ["H", 0.3333, 0.5, 0.3485], ["H", 0.5, 0.8333, 0.3485], ["H", 0.5, 0.3333, 0.3485], ["H", 0.6667, 0.6667, 0.3485], ["H", 0.8333, 0.0, 0.3485], ["H", 0.6667, 0.1667, 0.3485], ["H", 0.8333, 0.5, 0.3485], ["H", 0.0, 0.8333, 0.3485], ["H", 0.0, 0.3333, 0.3485], ["Si", 0.9982, 0.5011, 0.9992], ["Si", 0.1665, 0.8327, 0.999], ["Si", 0.0027, 0.0023, 0.0004], ["Si", 0.1628, 0.3337, 0.0], ["Si", 0.3357, 0.6649, 0.0013], ["Si", 0.3335, 0.1683, 0.9989], ["Si", 0.5022, 0.5005, 0.9998], ["Si", 0.666, 0.832, 0.0016], ["Si", 0.5017, 0.0012, 0.9993], ["Si", 0.6639, 0.3292, 0.9988], ["Si", 0.8352, 0.673, 0.9983], ["Si", 0.8312, 0.1636, 0.9984], ["C", 0.1667, 0.6653, 0.0137], ["C", 0.3341, 0.0012, 0.013], ["C", 0.1674, 0.1689, 0.0136], ["C", 0.3325, 0.4968, 0.0142], ["C", 0.5002, 0.8346, 0.0146], ["C", 0.5002, 0.3326, 0.0134], ["C", 0.6684, 0.6672, 0.0143], ["C", 0.8343, 0.0, 0.0138], ["C", 0.6674, 0.1664, 0.0137], ["C", 0.8312, 0.502, 0.012], ["C", 0.0006, 0.8349, 0.0137], ["C", 0.9965, 0.333, 0.0132], ["Si", 0.1665, 0.6663, 0.0559], ["Si", 0.3338, 0.0004, 0.0555], ["Si", 0.1671, 0.1672, 0.056], ["Si", 0.333, 0.499, 0.0562], ["Si", 0.5, 0.834, 0.0564], ["Si", 0.5, 0.3329, 0.0557], ["Si", 0.6674, 0.6667, 0.0562], ["Si", 0.8336, 0.0002, 0.0561], ["Si", 0.6668, 0.1667, 0.0558], ["Si", 0.8327, 0.5005, 0.0553], ["Si", 0.9998, 0.8334, 0.0559], ["Si", 0.9991, 0.3333, 0.0557], ["C", 0.1667, 0.5, 0.0701], ["C", 0.3333, 0.8333, 0.0701], ["C", 0.1667, 1.0, 0.0701], ["C", 0.3333, 0.3333, 0.0701], ["C", 0.5, 0.6667, 0.0701], ["C", 0.5, 0.1667, 0.0701], ["C", 0.6667, 0.5, 0.0701], ["C", 0.8333, 0.8333, 0.0701], ["C", 0.6667, 1.0, 0.0701], ["C", 0.8333, 0.3333, 0.0701], ["C", 0.0, 0.6667, 0.0701], ["C", 0.0, 0.1667, 0.0701], ["Si", 0.1667, 0.5, 0.1123], ["Si", 0.3333, 0.8333, 0.1123], ["Si", 0.1667, 1.0, 0.1123], ["Si", 0.3333, 0.3333, 0.1123], ["Si", 0.5, 0.6667, 0.1123], ["Si", 0.5, 0.1667, 0.1123], ["Si", 0.6667, 0.5, 0.1123], ["Si", 0.8333, 0.8333, 0.1123], ["Si", 0.6667, 1.0, 0.1123], ["Si", 0.8333, 0.3333, 0.1123], ["Si", 0.0, 0.6667, 0.1123], ["Si", 0.0, 0.1667, 0.1123], ["C", 0.1667, 0.6667, 0.1263], ["C", 0.3333, 0.0, 0.1263], ["C", 0.1667, 0.1667, 0.1263], ["C", 0.3333, 0.5, 0.1263], ["C", 0.5, 0.8333, 0.1263], ["C", 0.5, 0.3333, 0.1263], ["C", 0.6667, 0.6667, 0.1263], ["C", 0.8333, 0.0, 0.1263], ["C", 0.6667, 0.1667, 0.1263], ["C", 0.8333, 0.5, 0.1263], ["C", 0.0, 0.8333, 0.1263], ["C", 0.0, 0.3333, 0.1263], ["Si", 0.1667, 0.6667, 0.1684], ["Si", 0.3333, 0.0, 0.1684], ["Si", 0.1667, 0.1667, 0.1684], ["Si", 0.3333, 0.5, 0.1684], ["Si", 0.5, 0.8333, 0.1684], ["Si", 0.5, 0.3333, 0.1684], ["Si", 0.6667, 0.6667, 0.1684], ["Si", 0.8333, 0.0, 0.1684], ["Si", 0.6667, 0.1667, 0.1684], ["Si", 0.8333, 0.5, 0.1684], ["Si", 0.0, 0.8333, 0.1684], ["Si", 0.0, 0.3333, 0.1684], ["C", 1.0, 0.5, 0.1823], ["C", 0.1667, 0.8333, 0.1823], ["C", 0.0, 0.0, 0.1823], ["C", 0.1667, 0.3333, 0.1823], ["C", 0.3333, 0.6667, 0.1823], ["C", 0.3333, 0.1667, 0.1823], ["C", 0.5, 0.5, 0.1823], ["C", 0.6667, 0.8333, 0.1823], ["C", 0.5, 1.0, 0.1823], ["C", 0.6667, 0.3333, 0.1823], ["C", 0.8333, 0.6667, 0.1823], ["C", 0.8333, 0.1667, 0.1823], ["Si", 1.0, 0.5, 0.2246], ["Si", 0.1667, 0.8333, 0.2246], ["Si", 0.0, 0.0, 0.2246], ["Si", 0.1667, 0.3333, 0.2246], ["Si", 0.3333, 0.6667, 0.2246], ["Si", 0.3333, 0.1667, 0.2246], ["Si", 0.5, 0.5, 0.2246], ["Si", 0.6667, 0.8333, 0.2246], ["Si", 0.5, 1.0, 0.2246], ["Si", 0.6667, 0.3333, 0.2246], ["Si", 0.8333, 0.6667, 0.2246], ["Si", 0.8333, 0.1667, 0.2246], ["C", 0.1667, 0.6667, 0.2386], ["C", 0.3333, 0.0, 0.2386], ["C", 0.1667, 0.1667, 0.2386], ["C", 0.3333, 0.5, 0.2386], ["C", 0.5, 0.8333, 0.2386], ["C", 0.5, 0.3333, 0.2386], ["C", 0.6667, 0.6667, 0.2386], ["C", 0.8333, 0.0, 0.2386], ["C", 0.6667, 0.1667, 0.2386], ["C", 0.8333, 0.5, 0.2386], ["C", 0.0, 0.8333, 0.2386], ["C", 0.0, 0.3333, 0.2386], ["H", 0.1667, 0.6667, 0.2625], ["H", 0.3333, 0.0, 0.2625], ["H", 0.1667, 0.1667, 0.2625], ["H", 0.3333, 0.5, 0.2625], ["H", 0.5, 0.8333, 0.2625], ["H", 0.5, 0.3333, 0.2625], ["H", 0.6667, 0.6667, 0.2625], ["H", 0.8333, 0.0, 0.2625], ["H", 0.6667, 0.1667, 0.2625], ["H", 0.8333, 0.5, 0.2625], ["H", 0.0, 0.8333, 0.2625], ["H", 0.0, 0.3333, 0.2625], ["O", 0.856, 0.1757, 0.6478], ["Y", 0.495, 0.8473, 0.6785], ["O", 0.3242, 0.8935, 0.8028], ["Ga", 0.3129, 0.9953, 0.7097], ["O", 0.1025, 0.6216, 0.7624], ["O", 0.1529, 0.1791, 0.7508], ["Ga", 0.5754, 0.9072, 0.8817], ["Ga", 0.2422, 0.7007, 0.7931], ["O", 0.542, 0.4325, 0.8524], ["Ga", 0.2413, 0.3631, 0.7693], ["Ga", 0.496, 0.3037, 0.672], ["O", 0.6622, 0.8261, 0.9648], ["Ga", 0.7996, 0.2249, 0.8804], ["Ga", 0.4371, 0.6645, 0.8422], ["O", 0.9887, 0.4971, 0.9623], ["O", 0.87, 0.983, 0.756], ["O", 0.3845, 0.64, 0.8022], ["Ga", 0.6942, 0.9873, 0.9389], ["Ga", 0.2735, 0.0082, 0.8255], ["Ga", 0.6727, 0.1707, 0.7076], ["O", 0.3402, 0.1865, 0.6477], ["O", 0.6037, 0.9222, 0.7878], ["O", 0.65, 0.0863, 0.9072], ["Ga", 0.2825, 0.4343, 0.8969], ["O", 0.1432, 0.7485, 0.8959], ["Ga", 0.8174, 0.5156, 0.7039], ["O", 0.5914, 0.3137, 0.9071], ["O", 0.8343, 0.3496, 0.699], ["O", 0.2847, 0.8077, 0.6999], ["Y", 0.288, 0.7807, 0.9326], ["O", 0.1605, 0.521, 0.6941], ["Ga", 0.2139, 0.9624, 0.8896], ["O", 0.5239, 0.1793, 0.7952], ["Ga", 0.8769, 0.1259, 0.8287], ["O", 0.8435, 0.6883, 0.9606], ["O", 0.6645, 0.8273, 0.6482], ["O", 0.4945, 0.155, 0.6967], ["O", 0.1492, 0.0026, 0.6986], ["O", 0.1338, 0.6026, 0.8278], ["O", 0.4303, 0.3804, 0.762], ["O", 0.0486, 0.9481, 0.9053], ["O", 0.6159, 0.6825, 0.7483], ["O", 0.1244, 0.8675, 0.8484], ["O", 0.4742, 0.5457, 0.9078], ["O", 0.894, 0.3616, 0.9101], ["Ga", 0.5311, 0.2711, 0.8678], ["Ga", 0.8191, 0.7866, 0.7412], ["Ga", 0.9888, 0.3416, 0.6744], ["O", 0.4874, 0.6364, 0.6936], ["Y", 0.8742, 0.8841, 0.8702], ["O", 0.8276, 0.1507, 0.9619], ["Ga", 0.0299, 0.012, 0.7827], ["O", 0.6559, 0.3163, 0.9621], ["Ga", 0.7638, 0.0646, 0.7673], ["O", 0.3295, 0.1749, 0.9621], ["O", 0.5132, 0.0048, 0.9624], ["O", 0.6544, 0.3422, 0.6475], ["O", 0.3088, 0.5193, 0.7434], ["O", 0.0015, 0.1884, 0.6949], ["O", 0.3215, 0.6632, 0.6474], ["O", 0.4926, 0.5075, 0.6463], ["Ga", 0.7153, 0.2995, 0.8097], ["Ga", 0.0439, 0.3958, 0.9367], ["O", 0.9901, 0.6737, 0.6918], ["O", 0.978, 0.9835, 0.649], ["Ga", 0.9974, 0.8411, 0.6744], ["O", 0.3381, 0.3455, 0.6977], ["O", 0.122, 0.3344, 0.7994], ["O", 0.4932, 0.9887, 0.6464], ["O", 0.1436, 0.3206, 0.9626], ["Ga", 0.126, 0.4232, 0.8338], ["O", 0.4003, 0.8061, 0.859], ["Ga", 0.2298, 0.6368, 0.7309], ["O", 0.9414, 0.0012, 0.8208], ["Ga", 0.1883, 0.7335, 0.8584], ["O", 0.005, 0.4967, 0.6471], ["O", 0.3611, 0.0071, 0.9159], ["O", 0.3523, 0.0396, 0.7491], ["Ga", 0.5245, 0.1549, 0.9338], ["O", 0.9692, 0.2842, 0.8542], ["O", 0.6973, 0.017, 0.6957], ["Ga", 0.4781, 0.5052, 0.7271], ["O", 0.8155, 0.1976, 0.7984], ["O", 0.7949, 0.6604, 0.8958], ["O", 0.5132, 0.5139, 0.9641], ["O", 0.3556, 0.1046, 0.8605], ["O", 0.0163, 0.012, 0.963], ["Ga", 0.1403, 0.6664, 0.6705], ["O", 0.8104, 0.5935, 0.7398], ["Ga", 0.8517, 0.0208, 0.6754], ["Ga", 0.3839, 0.1971, 0.7723], ["O", 0.2918, 0.4869, 0.8566], ["O", 0.8272, 0.8263, 0.697], ["O", 0.1608, 0.8238, 0.9636], ["O", 0.6483, 0.1182, 0.7469], ["O", 0.1655, 0.3569, 0.6478], ["O", 0.5135, 0.8152, 0.9186], ["O", 0.8236, 0.487, 0.8005], ["Ga", 0.4753, 0.9946, 0.7733], ["O", 0.6189, 0.7367, 0.8587], ["O", 0.3847, 0.7912, 0.753], ["O", 0.6877, 0.2568, 0.8511], ["O", 0.2002, 0.5284, 0.9154], ["O", 0.9668, 0.817, 0.7703], ["Ga", 0.9083, 0.8561, 0.9358], ["O", 0.2245, 0.1036, 0.7983], ["O", 0.1879, 0.2428, 0.9055], ["O", 0.3501, 0.6621, 0.9652], ["O", 0.7556, 0.0283, 0.862], ["O", 0.8222, 0.6812, 0.6477], ["O", 0.6276, 0.4864, 0.695], ["Ga", 0.5121, 0.7397, 0.7709], ["Ga", 0.9246, 0.6177, 0.7727], ["Ga", 0.177, 0.1757, 0.9426], ["O", 0.8013, 0.9225, 0.9148], ["Ga", 0.1581, 0.1791, 0.7097], ["O", 0.1434, 0.8213, 0.6472], ["Ga", 0.3222, 0.4891, 0.6717], ["Ga", 0.5025, 0.6571, 0.9426], ["Y", 0.7968, 0.4904, 0.9284], ["Ga", 0.6602, 0.6596, 0.6713], ["Ga", 0.6114, 0.574, 0.8796]]}, "structure_after_r2scan": {"lattice_angstrom": [[9.228, 5.328, 0.0], [-9.228, 5.328, 0.0], [0.0, 0.0, 44.851]], "sites_fractional": [["Si", 0.9988, 0.4979, 0.6105], ["Si", 0.1644, 0.8332, 0.6106], ["Si", 0.9968, 0.9975, 0.6117], ["Si", 0.1655, 0.3349, 0.6111], ["Si", 0.3314, 0.6661, 0.6102], ["Si", 0.3344, 0.1689, 0.6121], ["Si", 0.4981, 0.4987, 0.6094], ["Si", 0.6655, 0.8312, 0.6107], ["Si", 0.4985, 0.9993, 0.6114], ["Si", 0.6639, 0.3333, 0.6119], ["Si", 0.8309, 0.6661, 0.611], ["Si", 0.8344, 0.1675, 0.6112], ["C", 0.1653, 0.6666, 0.597], ["C", 0.3315, 0.0003, 0.5976], ["C", 0.1642, 0.1659, 0.5986], ["C", 0.3317, 0.4996, 0.5967], ["C", 0.4993, 0.8319, 0.5971], ["C", 0.499, 0.3333, 0.5964], ["C", 0.6654, 0.6657, 0.5966], ["C", 0.8317, 0.9991, 0.5976], ["C", 0.6669, 0.1672, 0.5979], ["C", 0.8328, 0.5, 0.5978], ["C", 0.9982, 0.8331, 0.5972], ["C", 0.9993, 0.3329, 0.5967], ["Si", 0.1665, 0.6668, 0.5548], ["Si", 0.333, 0.0003, 0.5553], ["Si", 0.1661, 0.1663, 0.5555], ["Si", 0.3329, 0.4997, 0.5546], ["Si", 0.5, 0.8329, 0.5549], ["Si", 0.4998, 0.333, 0.5548], ["Si", 0.6665, 0.6664, 0.5547], ["Si", 0.8329, 0.9998, 0.5551], ["Si", 0.6668, 0.1669, 0.5554], ["Si", 0.833, 0.4998, 0.5552], ["Si", 0.9997, 0.8335, 0.555], ["Si", 0.9997, 0.3331, 0.5548], ["C", 0.1667, 0.5, 0.541], ["C", 0.3333, 0.8333, 0.541], ["C", 0.1667, 1.0, 0.541], ["C", 0.3333, 0.3333, 0.541], ["C", 0.5, 0.6667, 0.541], ["C", 0.5, 0.1667, 0.541], ["C", 0.6667, 0.5, 0.541], ["C", 0.8333, 0.8333, 0.541], ["C", 0.6667, 1.0, 0.541], ["C", 0.8333, 0.3333, 0.541], ["C", 0.0, 0.6667, 0.541], ["C", 0.0, 0.1667, 0.541], ["Si", 0.1667, 0.5, 0.4987], ["Si", 0.3333, 0.8333, 0.4987], ["Si", 0.1667, 1.0, 0.4987], ["Si", 0.3333, 0.3333, 0.4987], ["Si", 0.5, 0.6667, 0.4987], ["Si", 0.5, 0.1667, 0.4987], ["Si", 0.6667, 0.5, 0.4987], ["Si", 0.8333, 0.8333, 0.4987], ["Si", 0.6667, 1.0, 0.4987], ["Si", 0.8333, 0.3333, 0.4987], ["Si", 0.0, 0.6667, 0.4987], ["Si", 0.0, 0.1667, 0.4987], ["C", 0.1667, 0.6667, 0.4847], ["C", 0.3333, 0.0, 0.4847], ["C", 0.1667, 0.1667, 0.4847], ["C", 0.3333, 0.5, 0.4847], ["C", 0.5, 0.8333, 0.4847], ["C", 0.5, 0.3333, 0.4847], ["C", 0.6667, 0.6667, 0.4847], ["C", 0.8333, 0.0, 0.4847], ["C", 0.6667, 0.1667, 0.4847], ["C", 0.8333, 0.5, 0.4847], ["C", 0.0, 0.8333, 0.4847], ["C", 0.0, 0.3333, 0.4847], ["Si", 0.1667, 0.6667, 0.4426], ["Si", 0.3333, 0.0, 0.4426], ["Si", 0.1667, 0.1667, 0.4426], ["Si", 0.3333, 0.5, 0.4426], ["Si", 0.5, 0.8333, 0.4426], ["Si", 0.5, 0.3333, 0.4426], ["Si", 0.6667, 0.6667, 0.4426], ["Si", 0.8333, 0.0, 0.4426], ["Si", 0.6667, 0.1667, 0.4426], ["Si", 0.8333, 0.5, 0.4426], ["Si", 0.0, 0.8333, 0.4426], ["Si", 0.0, 0.3333, 0.4426], ["C", 1.0, 0.5, 0.4287], ["C", 0.1667, 0.8333, 0.4287], ["C", 0.0, 0.0, 0.4287], ["C", 0.1667, 0.3333, 0.4287], ["C", 0.3333, 0.6667, 0.4287], ["C", 0.3333, 0.1667, 0.4287], ["C", 0.5, 0.5, 0.4287], ["C", 0.6667, 0.8333, 0.4287], ["C", 0.5, 1.0, 0.4287], ["C", 0.6667, 0.3333, 0.4287], ["C", 0.8333, 0.6667, 0.4287], ["C", 0.8333, 0.1667, 0.4287], ["Si", 1.0, 0.5, 0.3865], ["Si", 0.1667, 0.8333, 0.3865], ["Si", 0.0, 0.0, 0.3865], ["Si", 0.1667, 0.3333, 0.3865], ["Si", 0.3333, 0.6667, 0.3865], ["Si", 0.3333, 0.1667, 0.3865], ["Si", 0.5, 0.5, 0.3865], ["Si", 0.6667, 0.8333, 0.3865], ["Si", 0.5, 1.0, 0.3865], ["Si", 0.6667, 0.3333, 0.3865], ["Si", 0.8333, 0.6667, 0.3865], ["Si", 0.8333, 0.1667, 0.3865], ["C", 0.1667, 0.6667, 0.3724], ["C", 0.3333, 0.0, 0.3724], ["C", 0.1667, 0.1667, 0.3724], ["C", 0.3333, 0.5, 0.3724], ["C", 0.5, 0.8333, 0.3724], ["C", 0.5, 0.3333, 0.3724], ["C", 0.6667, 0.6667, 0.3724], ["C", 0.8333, 0.0, 0.3724], ["C", 0.6667, 0.1667, 0.3724], ["C", 0.8333, 0.5, 0.3724], ["C", 0.0, 0.8333, 0.3724], ["C", 0.0, 0.3333, 0.3724], ["H", 0.1667, 0.6667, 0.3485], ["H", 0.3333, 0.0, 0.3485], ["H", 0.1667, 0.1667, 0.3485], ["H", 0.3333, 0.5, 0.3485], ["H", 0.5, 0.8333, 0.3485], ["H", 0.5, 0.3333, 0.3485], ["H", 0.6667, 0.6667, 0.3485], ["H", 0.8333, 0.0, 0.3485], ["H", 0.6667, 0.1667, 0.3485], ["H", 0.8333, 0.5, 0.3485], ["H", 0.0, 0.8333, 0.3485], ["H", 0.0, 0.3333, 0.3485], ["Si", 0.0001, 0.5, 0.9994], ["Si", 0.1675, 0.8321, 0.9991], ["Si", 0.0032, 0.0001, 0.0001], ["Si", 0.164, 0.3327, 0.0001], ["Si", 0.337, 0.6654, 0.0014], ["Si", 0.3357, 0.1683, 0.0002], ["Si", 0.5019, 0.5006, 0.0003], ["Si", 0.6674, 0.8321, 0.0015], ["Si", 0.5019, 0.0018, 0.9998], ["Si", 0.6656, 0.3309, 0.0002], ["Si", 0.836, 0.6715, 0.9986], ["Si", 0.8312, 0.1621, 0.9985], ["C", 0.1677, 0.6651, 0.0137], ["C", 0.3342, 0.0007, 0.0135], ["C", 0.168, 0.1677, 0.0135], ["C", 0.3323, 0.4966, 0.0143], ["C", 0.5017, 0.8352, 0.0145], ["C", 0.501, 0.3333, 0.0142], ["C", 0.6691, 0.6669, 0.0143], ["C", 0.8358, 0.9995, 0.0137], ["C", 0.6684, 0.1664, 0.014], ["C", 0.8335, 0.502, 0.0125], ["C", 0.0015, 0.834, 0.0136], ["C", 0.9975, 0.3318, 0.0131], ["Si", 0.1667, 0.6662, 0.0558], ["Si", 0.3336, 0.0001, 0.0558], ["Si", 0.167, 0.1668, 0.056], ["Si", 0.3327, 0.4989, 0.0562], ["Si", 0.5002, 0.8341, 0.0563], ["Si", 0.5, 0.3331, 0.0561], ["Si", 0.6675, 0.6667, 0.0561], ["Si", 0.8338, 0.9999, 0.0559], ["Si", 0.667, 0.1664, 0.0559], ["Si", 0.8332, 0.5007, 0.0555], ["Si", 0.9998, 0.8332, 0.0558], ["Si", 0.9992, 0.333, 0.0557], ["C", 0.1667, 0.5, 0.0701], ["C", 0.3333, 0.8333, 0.0701], ["C", 0.1667, 1.0, 0.0701], ["C", 0.3333, 0.3333, 0.0701], ["C", 0.5, 0.6667, 0.0701], ["C", 0.5, 0.1667, 0.0701], ["C", 0.6667, 0.5, 0.0701], ["C", 0.8333, 0.8333, 0.0701], ["C", 0.6667, 1.0, 0.0701], ["C", 0.8333, 0.3333, 0.0701], ["C", 0.0, 0.6667, 0.0701], ["C", 0.0, 0.1667, 0.0701], ["Si", 0.1667, 0.5, 0.1123], ["Si", 0.3333, 0.8333, 0.1123], ["Si", 0.1667, 1.0, 0.1123], ["Si", 0.3333, 0.3333, 0.1123], ["Si", 0.5, 0.6667, 0.1123], ["Si", 0.5, 0.1667, 0.1123], ["Si", 0.6667, 0.5, 0.1123], ["Si", 0.8333, 0.8333, 0.1123], ["Si", 0.6667, 1.0, 0.1123], ["Si", 0.8333, 0.3333, 0.1123], ["Si", 0.0, 0.6667, 0.1123], ["Si", 0.0, 0.1667, 0.1123], ["C", 0.1667, 0.6667, 0.1263], ["C", 0.3333, 0.0, 0.1263], ["C", 0.1667, 0.1667, 0.1263], ["C", 0.3333, 0.5, 0.1263], ["C", 0.5, 0.8333, 0.1263], ["C", 0.5, 0.3333, 0.1263], ["C", 0.6667, 0.6667, 0.1263], ["C", 0.8333, 0.0, 0.1263], ["C", 0.6667, 0.1667, 0.1263], ["C", 0.8333, 0.5, 0.1263], ["C", 0.0, 0.8333, 0.1263], ["C", 0.0, 0.3333, 0.1263], ["Si", 0.1667, 0.6667, 0.1684], ["Si", 0.3333, 0.0, 0.1684], ["Si", 0.1667, 0.1667, 0.1684], ["Si", 0.3333, 0.5, 0.1684], ["Si", 0.5, 0.8333, 0.1684], ["Si", 0.5, 0.3333, 0.1684], ["Si", 0.6667, 0.6667, 0.1684], ["Si", 0.8333, 0.0, 0.1684], ["Si", 0.6667, 0.1667, 0.1684], ["Si", 0.8333, 0.5, 0.1684], ["Si", 0.0, 0.8333, 0.1684], ["Si", 0.0, 0.3333, 0.1684], ["C", 1.0, 0.5, 0.1823], ["C", 0.1667, 0.8333, 0.1823], ["C", 0.0, 0.0, 0.1823], ["C", 0.1667, 0.3333, 0.1823], ["C", 0.3333, 0.6667, 0.1823], ["C", 0.3333, 0.1667, 0.1823], ["C", 0.5, 0.5, 0.1823], ["C", 0.6667, 0.8333, 0.1823], ["C", 0.5, 1.0, 0.1823], ["C", 0.6667, 0.3333, 0.1823], ["C", 0.8333, 0.6667, 0.1823], ["C", 0.8333, 0.1667, 0.1823], ["Si", 1.0, 0.5, 0.2246], ["Si", 0.1667, 0.8333, 0.2246], ["Si", 0.0, 0.0, 0.2246], ["Si", 0.1667, 0.3333, 0.2246], ["Si", 0.3333, 0.6667, 0.2246], ["Si", 0.3333, 0.1667, 0.2246], ["Si", 0.5, 0.5, 0.2246], ["Si", 0.6667, 0.8333, 0.2246], ["Si", 0.5, 1.0, 0.2246], ["Si", 0.6667, 0.3333, 0.2246], ["Si", 0.8333, 0.6667, 0.2246], ["Si", 0.8333, 0.1667, 0.2246], ["C", 0.1667, 0.6667, 0.2386], ["C", 0.3333, 0.0, 0.2386], ["C", 0.1667, 0.1667, 0.2386], ["C", 0.3333, 0.5, 0.2386], ["C", 0.5, 0.8333, 0.2386], ["C", 0.5, 0.3333, 0.2386], ["C", 0.6667, 0.6667, 0.2386], ["C", 0.8333, 0.0, 0.2386], ["C", 0.6667, 0.1667, 0.2386], ["C", 0.8333, 0.5, 0.2386], ["C", 0.0, 0.8333, 0.2386], ["C", 0.0, 0.3333, 0.2386], ["H", 0.1667, 0.6667, 0.2625], ["H", 0.3333, 0.0, 0.2625], ["H", 0.1667, 0.1667, 0.2625], ["H", 0.3333, 0.5, 0.2625], ["H", 0.5, 0.8333, 0.2625], ["H", 0.5, 0.3333, 0.2625], ["H", 0.6667, 0.6667, 0.2625], ["H", 0.8333, 0.0, 0.2625], ["H", 0.6667, 0.1667, 0.2625], ["H", 0.8333, 0.5, 0.2625], ["H", 0.0, 0.8333, 0.2625], ["H", 0.0, 0.3333, 0.2625], ["O", 0.8591, 0.1725, 0.6479], ["Y", 0.4993, 0.8435, 0.6778], ["O", 0.3407, 0.8897, 0.8028], ["Ga", 0.3187, 0.99, 0.7098], ["O", 0.1172, 0.6163, 0.7628], ["O", 0.1547, 0.1721, 0.7502], ["Ga", 0.5988, 0.9039, 0.8807], ["Ga", 0.2602, 0.6969, 0.7929], ["O", 0.5657, 0.4319, 0.8539], ["Ga", 0.251, 0.3541, 0.769], ["Ga", 0.4994, 0.2979, 0.6719], ["O", 0.6659, 0.8271, 0.9648], ["Ga", 0.8193, 0.2215, 0.8798], ["Ga", 0.4572, 0.6602, 0.8422], ["O", 0.992, 0.4934, 0.9625], ["O", 0.878, 0.9714, 0.7558], ["O", 0.4037, 0.6363, 0.8022], ["Ga", 0.7071, 0.9882, 0.9375], ["Ga", 0.29, 0.0074, 0.8247], ["Ga", 0.6796, 0.1661, 0.7073], ["O", 0.3423, 0.183, 0.648], ["O", 0.619, 0.9192, 0.7872], ["O", 0.6712, 0.0787, 0.9038], ["Ga", 0.2992, 0.4337, 0.8976], ["O", 0.1729, 0.7583, 0.8951], ["Ga", 0.8229, 0.5096, 0.7032], ["O", 0.5979, 0.31, 0.9087], ["O", 0.8411, 0.3444, 0.699], ["O", 0.2912, 0.8029, 0.7005], ["Y", 0.3087, 0.7989, 0.9336], ["O", 0.1676, 0.5167, 0.6943], ["Ga", 0.2263, 0.9643, 0.8885], ["O", 0.5423, 0.1761, 0.795], ["Ga", 0.9034, 0.1275, 0.8273], ["O", 0.8456, 0.6827, 0.9609], ["O", 0.6691, 0.8255, 0.6483], ["O", 0.5007, 0.1526, 0.6973], ["O", 0.154, 0.9958, 0.699], ["O", 0.1553, 0.6023, 0.8282], ["O", 0.439, 0.3721, 0.761], ["O", 0.0591, 0.9455, 0.9045], ["O", 0.6262, 0.673, 0.7483], ["O", 0.1416, 0.8661, 0.8475], ["O", 0.4904, 0.5472, 0.9085], ["O", 0.9076, 0.3594, 0.9098], ["Ga", 0.5488, 0.2667, 0.8688], ["Ga", 0.8292, 0.7777, 0.7407], ["Ga", 0.9953, 0.3378, 0.6737], ["O", 0.4922, 0.6328, 0.6938], ["Y", 0.8902, 0.8836, 0.8689], ["O", 0.8263, 0.1471, 0.9621], ["Ga", 0.0459, 0.0066, 0.7811], ["O", 0.6558, 0.3215, 0.9637], ["Ga", 0.7785, 0.061, 0.7665], ["O", 0.3376, 0.1767, 0.9627], ["O", 0.507, 0.0091, 0.9629], ["O", 0.6577, 0.3394, 0.6478], ["O", 0.3162, 0.5106, 0.7434], ["O", 0.005, 0.1829, 0.6949], ["O", 0.3238, 0.6607, 0.6476], ["O", 0.4955, 0.5052, 0.6465], ["Ga", 0.7337, 0.2957, 0.8099], ["Ga", 0.0581, 0.4017, 0.9366], ["O", 0.996, 0.669, 0.6919], ["O", 0.9808, 0.9794, 0.6491], ["Ga", 0.0007, 0.8347, 0.6739], ["O", 0.3422, 0.3398, 0.6975], ["O", 0.1415, 0.3288, 0.8007], ["O", 0.495, 0.9871, 0.6469], ["O", 0.1452, 0.3153, 0.9625], ["Ga", 0.1469, 0.4234, 0.8343], ["O", 0.4241, 0.8052, 0.8578], ["Ga", 0.2412, 0.6313, 0.7307], ["O", 0.9639, 0.999, 0.8194], ["Ga", 0.2162, 0.7392, 0.8578], ["O", 0.0091, 0.4938, 0.6474], ["O", 0.3682, 0.0199, 0.9164], ["O", 0.3652, 0.0335, 0.7491], ["Ga", 0.5012, 0.1691, 0.9394], ["O", 0.9889, 0.283, 0.854], ["O", 0.7017, 0.0109, 0.6957], ["Ga", 0.4856, 0.4995, 0.7266], ["O", 0.8335, 0.1946, 0.7976], ["O", 0.8122, 0.6608, 0.8982], ["O", 0.5082, 0.5108, 0.9646], ["O", 0.3731, 0.1037, 0.8597], ["O", 0.0196, 0.0064, 0.9625], ["Ga", 0.1465, 0.6626, 0.6704], ["O", 0.8202, 0.5837, 0.7398], ["Ga", 0.8552, 0.0187, 0.6743], ["Ga", 0.4051, 0.1946, 0.772], ["O", 0.3116, 0.4849, 0.8571], ["O", 0.8316, 0.8169, 0.6971], ["O", 0.1654, 0.8246, 0.9636], ["O", 0.6615, 0.1147, 0.7467], ["O", 0.1682, 0.354, 0.6481], ["O", 0.5238, 0.8156, 0.9183], ["O", 0.8423, 0.4833, 0.8005], ["Ga", 0.49, 0.9894, 0.773], ["O", 0.6376, 0.7329, 0.8594], ["O", 0.3973, 0.7832, 0.7533], ["O", 0.7061, 0.256, 0.8513], ["O", 0.2161, 0.5282, 0.9154], ["O", 0.9801, 0.8102, 0.7695], ["Ga", 0.9145, 0.845, 0.9344], ["O", 0.2423, 0.1011, 0.7969], ["O", 0.2086, 0.2419, 0.9058], ["O", 0.3535, 0.6647, 0.9653], ["O", 0.7798, 0.0222, 0.8593], ["O", 0.825, 0.677, 0.6478], ["O", 0.632, 0.4817, 0.6955], ["Ga", 0.5287, 0.7362, 0.7709], ["Ga", 0.9396, 0.6124, 0.772], ["Ga", 0.1772, 0.1691, 0.9427], ["O", 0.8122, 0.9186, 0.9141], ["Ga", 0.1622, 0.1729, 0.709], ["O", 0.1463, 0.8175, 0.6475], ["Ga", 0.3278, 0.4852, 0.6714], ["Ga", 0.5073, 0.6583, 0.943], ["Y", 0.8055, 0.4824, 0.9295], ["Ga", 0.6645, 0.6559, 0.6712], ["Ga", 0.6293, 0.572, 0.8813]]}, "definitions": "The barrier for holes is the channel's valence edge less the insulator's, and that for electrons is the insulator's conduction edge less the channel's. By our own rule, the glass's valence edge passes over one filled level for every 20 anions, which in oxides usually puts it 0.2 to 0.7 eV under the highest, and with nitrogen can put it further. Its conduction edge passes over up to as many empty levels that are spread over fewer than ten atoms.", "notes_on_the_results": {"known_limit": "Against 12 measured cases on GaN and SiC, ten of this method's conduction edges were within about 0.8 eV, as often high as low. MgO's was about 3 eV too low, and that of an oxide of Al and Ti 1.5 eV too high. So a change in the barrier for electrons between insulators was no better than predicting none. "}, "run_times": ["r²SCAN and HSE06 on the channel's crystal (8 atoms): 8 s on 16 vCPUs (Intel Xeon).", "melt, quench and vibrations of the glass with PET-MAD, 6 runs (120 atoms): 2,027 to 2,249 s each on 4 vCPUs (AMD EPYC).", "r²SCAN relaxation of the glass in the DFT code, 6 runs (120 atoms): 120 to 262 s each on 16 vCPUs (AMD EPYC).", "levels of the glass in the DFT code, once with HSE06 and twice with dielectric-dependent PBE0, 6 runs (120 atoms): 415 to 576 s each on 16 vCPUs (AMD EPYC, Intel Xeon).", "melt and quench of the insulator on the channel with PET-MAD, 10 runs (290 atoms): 598 to 3,081 s each on 16 vCPUs (AMD EPYC, Intel Xeon).", "r²SCAN relaxation of the stack in the DFT code, 10 runs (386 atoms): 175 to 486 s each on 16 vCPUs (AMD EPYC, Intel Xeon)."]}